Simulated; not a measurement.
{"formula": "BaBiO2Cl", "space_group": "Cmcm", "property": "Seebeck coefficient against doping and temperature", "of": {"carriers": "electrons"}, "method": {"name": "Boltzmann equation at a constant relaxation time, on r²SCAN's bands with spin–orbit coupling", "program": "The DFT code and BoltzTraP2 26.3.1", "known_error": "In our only tests with gaps over 1 eV in r²SCAN, on three oxides and TiCoSb, whose gaps reach 2.2 eV, it fell short of all 14 measured coefficients, typically by a third."}, "notes": ["BoltzTraP2 interpolated the bands from 266 k-points that symmetry leaves distinct, and misses further points near the edges by about 1 meV.", "Each mass is that of one parabolic band with as many electrons and the same conductivity or Seebeck coefficient.", "The values without an axis are for grains of all orientations side by side.", "While one sign of carrier conducts, the coefficient depends on how the relaxation time changes with energy, and not on its length. The second set of values has scattering in proportion to the density of states, which in doped crystals missed measurements by more, nearly always falling short, and sometimes had the wrong sign.", "The highest power factor is sought among the dopings of 10¹⁷ to 10²¹ per cm³ that give the coefficient the carriers' own sign, and leave the Fermi level within 0.5 eV of the gap.", "Doping only moves the Fermi level in the static crystal's bands, which is crude at 10²¹ per cm³. Phonon drag and polarons are left out, and whether the crystal can be so doped or so heated isn't calculated.", "The remaining notes are on the crystal's structure and ground state.", "With spin–orbit coupling a gap in r²SCAN is usually too narrow, so it needn't be nearer the real one than the gap without."], "values": {"net_doping_per_cm3": [1e+18, 1e+19, 1e+20, 1e+21], "seebeck_coefficient_microvolt_per_K": {"300 K": [-604, -407, -215, -61], "600 K": [-683, -484, -288, -103], "900 K": [-720, -522, -324, -130]}, "seebeck_coefficient_with_scattering_by_density_of_states_microvolt_per_K": {"300 K": [-546, -350, -169, -53], "600 K": [-648, -451, -258, -99], "900 K": [-702, -504, -308, -129]}, "seebeck_coefficient_by_axis_microvolt_per_K": {"a": {"300 K": [-578, -381, -186, -16], "600 K": [-636, -438, -240, -43], "900 K": [-666, -468, -269, -69]}, "b": {"300 K": [-590, -393, -203, -51], "600 K": [-665, -467, -270, -81], "900 K": [-699, -501, -303, -107]}, "c": {"300 K": [-612, -415, -223, -67], "600 K": [-692, -494, -297, -110], "900 K": [-729, -530, -332, -136]}}, "conductivity_over_relaxation_time_1e18_per_ohm_m_s": {"300 K": [0.025, 0.24, 2.4, 19], "600 K": [0.021, 0.21, 2.1, 18], "900 K": [0.019, 0.19, 1.9, 17]}, "conductivity_over_relaxation_time_by_axis_1e18_per_ohm_m_s": {"a": {"300 K": [0.012, 0.12, 1.1, 5.1], "600 K": [0.0078, 0.078, 0.73, 4.1], "900 K": [0.0056, 0.055, 0.53, 3.3]}, "b": {"300 K": [0.0076, 0.075, 0.71, 4.9], "600 K": [0.0058, 0.058, 0.56, 4.3], "900 K": [0.0048, 0.048, 0.46, 3.7]}, "c": {"300 K": [0.054, 0.54, 5.3, 48], "600 K": [0.05, 0.5, 4.9, 46], "900 K": [0.047, 0.47, 4.7, 44]}}, "fermi_level_above_the_conduction_band_bottom_eV": {"300 K": [-0.12, -0.06, 0.01, 0.14], "600 K": [-0.29, -0.17, -0.05, 0.13], "900 K": [-0.48, -0.3, -0.12, 0.11]}, "conductivity_mass_in_electron_masses": {"300 K": [1.1, 1.2, 1.2, 1.5], "600 K": [1.3, 1.3, 1.4, 1.6], "900 K": [1.5, 1.5, 1.5, 1.7]}, "seebeck_mass_in_electron_masses": {"300 K": [2.4, 2.4, 2.4, 2.1], "600 K": [2.2, 2.2, 2.1, 1.9], "900 K": [1.9, 1.9, 1.9, 1.7]}, "highest_power_factor_over_relaxation_time_1e10_W_per_m_K2_s": {"300 K": 12, "600 K": 24, "900 K": 32}, "doping_at_that_power_factor_per_cm3": {"300 K": 2e+20, "600 K": 4e+20, "900 K": 6e+20}, "seebeck_coefficient_at_that_power_factor_microvolt_per_K": {"300 K": -154, "600 K": -171, "900 K": -178}, "gap_of_these_bands_eV": 3.39}, "structure": {"cell": {"a": 5.919, "b": 13.066, "c": 5.712}, "sites": [["Ba", "4c", 0, 0.1186, 0.25], ["Bi", "4c", 0, 0.4244, 0.25], ["O", "8e", 0.2743, 0, 0], ["Cl", "4c", 0, 0.7535, 0.25]], "relaxed_in": "r²SCAN", "starting_structure": "a calculated one from the Materials Project"}, "ground_state": {"method": "r²SCAN", "program": "dft", "energy_above_hull_meV_per_atom": 0, "magnetic_order": "none"}, "notes_on_the_results": {"notes": ["The bands have a gap of 3.39 eV, against a gap of 3.70 eV without spin–orbit coupling.", "Within 0.3 eV of their bottom, the conduction bands have minima at a point near k = (0.36, 0, 0) (2 valleys). Here k is in the reciprocal axes of the conventional cell. Valleys with a barrier of under 15 meV between them count as one.", "The remaining notes are on the crystal's structure and ground state.", "Without spin–orbit coupling, a wide gap in r²SCAN of an oxide of Bi is typically within about 10% of the measured edge of absorption."]}, "run_times": {"this_property": ["r²SCAN+SOC single point with band energies, 3 runs (10 atoms, 48 k-points): from 10 s (bands at 42 k-points) to 31 s (bands at 110 k-points) on 16 vCPUs (AMD EPYC), summing to 70 s.", "BoltzTraP2, band interpolation and Boltzmann transport (10 atoms, 8 bands, 266 irreducible k-points): 5 s on 4 vCPUs (AMD EPYC).", "BoltzTraP2, band interpolation and search for valleys (10 atoms, 8 bands, 266 irreducible k-points): 2 s on 4 vCPUs (AMD EPYC).", "Together these used 19 vCPU-minutes."]}}